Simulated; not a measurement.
{"formula": "YPt2B2C", "space_group": "I4/mmm", "property": "Bader charges", "method": {"name": "r²SCAN, with Bader's analysis of the density", "program": "our DFT code", "known_error": "In our tests on over 100 crystals, our DFT code's and VASP's mean charges of an element differed by 0.01 e in the median, and by about 0.3 e at most, in perchlorates, where our DFT code's match a calculation with all the electrons."}, "notes": ["A Bader charge is not an oxidation state: in a salt it's usually smaller, and in an alloy it also counts how the atoms share the space.", "Our own script averages the atoms' charges, and gives any maximum of the density on a bond between two like atoms of a non-metal or metalloid to those atoms.", "Electrons between the atoms, as in an electride, count as an atom's unless the density has a maximum there.", "The values leave out spin–orbit coupling."], "structure": {"cell": {"a": 3.776, "c": 10.809}, "sites": [["Y", "2a", 0, 0, 0], ["Pt", "4d", 0, 0.5, 0.25], ["B", "4e", 0, 0, 0.3637], ["C", "2b", 0, 0, 0.5]], "relaxed_in": "r²SCAN", "starting_structure": "a calculated one from the Materials Cloud three-dimensional crystals database, as copied in the data set Massive Atomic Diversity"}, "values": {"mean_charges_e": {"Y": 1.93, "Pt": -0.67, "B": 0.99, "C": -2.58}, "mean_basin_volumes_Å3": {"Y": 14.2, "Pt": 18.4, "B": 5.0, "C": 16.0}}, "ground_state": {"method": "r²SCAN", "program": "our DFT code", "energy_above_hull_meV_per_atom": 62, "magnetic_order": "none"}, "run_times": {"this_property": ["Our DFT code, r²SCAN single point with Bader charges (6 atoms, 1,125 k-points): 7 s on 4 vCPUs (AMD EPYC)."]}}